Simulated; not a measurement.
{"formula": "SrSn3Se4", "space_group": "Cmmm", "property": "electric field gradients and quadrupole couplings", "method": {"name": "r²SCAN+rVV10", "program": "dft", "known_error": "In our tests on 74 crystals, 83 quadrupole couplings of various elements lay typically 10% from the measured ones, and within 25% four times in five, though small ones can be far off."}, "notes": ["The gradients are for atoms at rest. Vzz is the tensor's principal value of largest size. A coupling is the size of eQVzz/h, for the isotope's tabulated quadrupole moment Q (Stone, IAEA, INDC(NDS)-0833, 2021). A site's number counts its element's sites in the structure's order.", "Spin–orbit coupling is left out, which can move the gradients at and beside Sn. In our tests it moved some heavy elements' by next to nothing, and Bi's in Bi₂Se₃ by over half.", "The remaining notes are on the crystal's structure and ground state.", "The ground state's two gaps alone don't show whether spin–orbit coupling has inverted the bands."], "caution": "Some of these results are doubtful; see the notes after them.", "values": {"sites": {"Sr": {"Vzz_1e21_V_per_m2": -0.37, "asymmetry": 0.37, "Vzz_axis": "along a", "isotope": "87Sr", "quadrupole_coupling_size_MHz": 2.69, "highest_NQR_line_MHz": 0.444}, "Sn1": {"Vzz_1e21_V_per_m2": -0.28, "asymmetry": 0.83}, "Sn2": {"Vzz_1e21_V_per_m2": 0.7, "asymmetry": 0.8}, "Se1": {"Vzz_1e21_V_per_m2": 10.2, "asymmetry": 0.07}, "Se2": {"Vzz_1e21_V_per_m2": -10.4, "asymmetry": 0.02}}}, "structure": {"cell": {"a": 8.596, "b": 12.148, "c": 4.289}, "sites": [["Sr", "2a", 0, 0, 0], ["Sn", "2b", 0.5, 0, 0], ["Sn", "4f", 0.25, 0.25, 0.5], ["Se", "4h", 0.2542, 0, 0.5], ["Se", "4i", 0, 0.2523, 0]], "relaxed_in": "r²SCAN+rVV10", "starting_structure": "a calculated one from the Alexandria database"}, "ground_state": {"method": "r²SCAN+rVV10", "program": "dft", "energy_above_hull_meV_per_atom": 63, "magnetic_order": "none"}, "notes_on_the_results": {"notes": ["At Sn1, Sn2, Se1 and Se2, a coarser mesh of k-points may change the gradient by up to a quarter, or by 0.04 × 10²¹ V/m² where it is small.", "Where the asymmetry is near 1, Vzz's sign and axis say little.", "The remaining notes are on the crystal's structure and ground state.", "Another structure of this formula, one from OQMD in space group Pm, lies 32 meV per atom below the crystal.", "The ground state's bands, in r²SCAN+rVV10, touch or overlap only slightly, and that functional can close a real gap."]}, "run_times": {"this_property": ["r²SCAN+rVV10 single point with electric field gradients, 2 runs (8 atoms): 15 s (864 k-points) and 24 s (1,920 k-points) on 16 vCPUs (AMD EPYC)."]}}